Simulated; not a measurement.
{"material": "amorphous SiO₂/largely crystalline HfO₂ with an oxide layer of 75% B and 25% P", "family": "dipole layers between amorphous silica and largely crystalline hafnia", "design": {"dopant": "P", "codopant": "B", "share": 75}, "added_cations_1e14_per_cm2": {"B": 5.44, "P": 1.81}, "method": "Learned potentials made this structure. NEP89 quenched the two films, and PET-MAD relaxed them, and then, with every mass set to 25 u, melted the middle of the stack at 5000 K, held it at 3200 K for 4.5 ps, cooled it to 1400 K in 9 ps and then to 100 K, and relaxed it. r²SCAN at 500 eV (PAW, Γ point, dipole correction) then relaxed it for up to 12 steps, towards 0.12 eV/Å. Atoms tagged 0 stayed where the potentials put them, and those tagged 2 moved as one body. The undoped stacks' and crystalline oxides' values were calculated beforehand in the DFT code, with the same PAW files. A threshold shift is the vacuum step of a blank, which is the same stack with a layer of HfO₂, less this stack's. In trials with P alone, no chain of bonds joined the silica to the hafnia in 3 of 16 cells. The shift of such a cell is that of two separate faces with the oxide between them, and not of a bonded gate stack.", "check_against_measurements": "This method missed its check: for six elements, differences between mean shifts were 0.32 V off, where 0.25 was allowed and predicting no change gives 0.44. That supports a large change's direction, and not its size. The other quantities are unchecked. No measured shift was compared for B. No measured shift was compared for P.", "limits": "There is no silicon channel, gate metal or fixed charge, and the layer was put at the interface by hand. The potentials have no explicit long-range electrostatics. PET-MAD's energies favour large dipoles more than r²SCAN's do, so it probably exaggerates differences between layers. The slab's free faces can set its gap. The melt's height is fixed by an assumed volume for each oxide, which the added thickness mostly repeats.", "note": "This is one small glass. Its step scatters from glass to glass by 0.6 to 1.2 V, depending on the layer, so only the mean of many is a prediction. A state's shares are as the DFT code divides it among the atoms, and another division would give other shares.", "zero_of_the_shifts": "The blank only adds HfO₂ to HfO₂, which should shift nothing, yet its vacuum step lies 0.26 ± 0.05 V from that of the stack with no layer, for an unknown cause. So the zero of these shifts is unsure by about that much, and those from the blank were mostly more negative than the measured ones.", "threshold_shift_of_all_cells_V": {"mean": -0.31, "standard_error": 0.099, "cells": 124, "mean_from_the_stack_with_no_layer": -0.061}, "r2SCAN": {"vacuum_step_hafnia_less_silica_eV": -4.458, "slab_gap_eV": 0.939, "highest_filled_state_shares": {"O": 0.95, "Si": 0.04, "Hf": 0.0, "B": 0.0, "P": 0.0}, "lowest_empty_state_shares": {"O": 0.39, "Si": 0.0, "Hf": 0.61, "B": 0.0, "P": 0.0}, "threshold_shift_V": 3.508, "largest_force_left_eV_per_angstrom": 0.093, "dopants": {"B": {"effective_coordination_number": 2.95, "oxygen_bond_angstrom": 1.37, "share_of_its_oxygens_on_Si": 0.53, "share_of_its_oxygens_on_Hf": 0.41}, "P": {"effective_coordination_number": 3.94, "oxygen_bond_angstrom": 1.537, "share_of_its_oxygens_on_Si": 0.29, "share_of_its_oxygens_on_Hf": 0.57}}, "Si_O_Si_bridges": 42, "oxygens_on_one_Si": 13, "O_O_bonds": 0}, "structure_from_the_learned_potentials": {"cell_angstrom": [10.5, 10.5, 29.0], "elements": "O O O O Si O O Si O O O Si O O Si O O Si O O O O O O O O O O Si O Si O Si O O Si O Si O O O O Si O Si O O Si O O Si Si Si O O Si O O O O O Si Si O Si Si O Si Si Si O O O O O O O O O O Hf Hf Hf Hf Hf O Hf O O Hf Hf O O O O O O O O Hf O O O Hf Hf O Hf O O Hf Hf O Hf O O Hf O O O O O O Hf O O Hf Hf Hf O O Hf Hf Hf O Hf O O O O O O O O O O B O O P B B O O O O O O B B O P O O B O O", "tags": "0100001010110000100011001011011001110111011010101010100011111110001101102121212122212111221212222211221212211112222121111221121121112222111112211111111111111111111111", "positions_angstrom": [[1.927, 1.31, 7.652], [5.77, 6.465, 11.533], [3.949, 4.829, 5.88], [0.362, 1.265, 5.531], [1.901, 1.433, 6.019], [4.692, 8.739, 5.396], [6.774, 5.779, 9.17], [2.369, 4.428, 6.01], [0.551, 1.336, 12.236], [0.579, 6.617, 7.454], [9.498, 7.082, 12.379], [6.426, 5.043, 11.946], [9.398, 4.539, 7.231], [5.057, 4.369, 8.081], [8.849, 8.543, 6.076], [2.846, 0.21, 5.504], [0.505, 9.149, 11.995], [0.757, 1.27, 8.768], [10.086, 7.746, 5.355], [2.122, 8.178, 5.875], [6.16, 10.098, 11.534], [9.38, 7.566, 16.352], [7.41, 8.107, 5.443], [7.438, 3.297, 8.457], [3.816, 2.148, 10.324], [5.612, 6.641, 6.69], [4.98, 7.832, 9.423], [1.247, 6.524, 11.281], [5.364, 5.053, 6.65], [0.475, 4.064, 12.125], [10.331, 8.842, 16.549], [6.166, 9.104, 7.514], [8.04, 3.655, 6.98], [10.236, 2.738, 14.303], [0.155, 4.962, 9.567], [8.647, 8.594, 9.207], [9.86, 1.13, 7.963], [10.452, 0.085, 11.432], [2.596, 4.23, 10.598], [1.413, 2.443, 9.724], [2.357, 2.89, 5.457], [8.071, 10.115, 9.366], [6.211, 7.023, 10.063], [6.804, 4.389, 6.169], [0.727, 2.726, 13.014], [1.598, 4.3, 7.466], [4.268, 1.005, 12.447], [5.981, 8.136, 6.207], [6.537, 1.622, 10.495], [1.528, 5.65, 5.256], [5.022, 0.923, 10.895], [9.491, 1.085, 6.376], [6.292, 4.224, 9.176], [8.904, 10.156, 5.924], [3.611, 9.394, 7.702], [0.962, 7.053, 5.937], [2.3, 2.638, 13.461], [10.018, 8.077, 9.911], [7.551, 7.87, 10.147], [0.495, 0.13, 9.898], [6.025, 4.003, 10.777], [7.439, 0.249, 10.774], [3.263, 1.328, 13.634], [8.875, 8.168, 7.65], [4.966, 9.235, 8.593], [0.256, 5.11, 7.969], [5.11, 2.903, 17.061], [1.144, 4.926, 10.884], [3.306, 9.262, 6.103], [0.098, 7.691, 11.377], [4.747, 10.478, 9.561], [8.444, 2.309, 6.156], [2.596, 6.614, 23.682], [2.788, 2.722, 19.544], [2.592, 1.365, 23.685], [2.653, 0.204, 20.117], [6.094, 9.054, 23.741], [9.482, 0.223, 19.894], [4.341, 1.404, 21.731], [4.373, 8.144, 17.996], [9.594, 5.243, 22.211], [4.344, 2.657, 23.315], [0.845, 7.906, 23.313], [9.605, 4.623, 18.07], [7.843, 7.907, 23.312], [9.402, 10.143, 16.906], [0.858, 7.054, 19.59], [8.089, 3.387, 18.677], [7.843, 1.407, 21.73], [0.844, 2.656, 23.314], [1.077, 1.475, 19.512], [2.594, 9.054, 23.744], [1.427, 0.586, 17.898], [0.845, 4.128, 21.925], [0.84, 1.405, 21.729], [2.594, 3.806, 23.742], [9.592, 6.611, 23.683], [7.841, 6.656, 21.728], [6.205, 5.49, 19.986], [2.695, 9.462, 18.051], [6.092, 6.613, 23.683], [9.594, 3.802, 23.736], [2.577, 8.037, 19.698], [2.596, 10.493, 22.216], [7.53, 6.935, 15.921], [6.094, 1.364, 23.685], [6.094, 5.243, 22.212], [7.764, 5.936, 17.912], [0.778, 8.472, 17.879], [7.82, 7.015, 19.713], [4.34, 1.427, 19.64], [7.843, 9.38, 21.925], [6.094, 10.493, 22.215], [9.594, 9.051, 23.736], [6.094, 3.805, 23.74], [7.579, 1.646, 19.567], [4.342, 6.654, 21.726], [4.435, 0.224, 18.075], [6.025, 7.988, 19.782], [0.428, 3.261, 18.8], [6.712, 8.593, 16.534], [4.344, 4.127, 21.925], [4.343, 7.905, 23.313], [2.67, 3.241, 16.658], [4.276, 5.22, 18.218], [7.844, 2.657, 23.314], [6.024, 9.373, 18.175], [6.201, 4.354, 18.209], [4.344, 9.378, 21.926], [2.494, 5.532, 20.08], [2.35, 4.334, 18.411], [4.304, 6.851, 19.548], [9.595, 10.492, 22.213], [0.848, 9.379, 21.926], [2.594, 5.242, 22.213], [7.843, 4.129, 21.924], [6.125, 0.261, 20.062], [9.545, 5.677, 19.973], [5.865, 2.787, 19.557], [9.626, 3.967, 16.232], [8.036, 8.983, 18.894], [9.594, 1.36, 23.686], [0.843, 6.654, 21.728], [0.693, 9.28, 15.245], [4.223, 4.401, 15.212], [8.599, 0.724, 16.826], [8.84, 0.298, 11.626], [7.509, 0.776, 17.747], [4.025, 3.024, 16.002], [9.585, 2.818, 15.486], [9.139, 9.381, 19.561], [2.382, 0.062, 14.115], [9.746, 8.283, 20.126], [8.023, 5.235, 12.108], [5.87, 4.546, 13.447], [6.576, 4.816, 15.98], [5.457, 6.649, 14.895], [8.55, 6.272, 12.869], [2.682, 2.871, 10.191], [8.823, 1.767, 15.99], [5.559, 5.165, 14.834], [2.869, 9.381, 16.109], [0.896, 5.717, 18.016], [2.0, 9.74, 15.146], [8.068, 6.493, 14.115], [4.134, 1.865, 15.016]]}, "structure_after_r2SCAN": {"cell_angstrom": [10.5, 10.5, 29.0], "elements": "O O O O Si O O Si O O O Si O O Si O O Si O O O O O O O O O O Si O Si O Si O O Si O Si O O O O Si O Si O O Si O O Si Si Si O O Si O O O O O Si Si O Si Si O Si Si Si O O O O O O O O O O Hf Hf Hf Hf Hf O Hf O O Hf Hf O O O O O O O O Hf O O O Hf Hf O Hf O O Hf Hf O Hf O O Hf O O O O O O Hf O O Hf Hf Hf O O Hf Hf Hf O Hf O O O O O O O O O O B O O P B B O O O O O O B B O P O O B O O", "tags": "0100001010110000100011001011011001110111011010101010100011111110001101102121212122212111221212222211221212211112222121111221121121112222111112211111111111111111111111", "positions_angstrom": [[1.927, 1.31, 7.652], [5.863, 6.459, 11.55], [3.949, 4.829, 5.88], [0.362, 1.265, 5.531], [1.901, 1.433, 6.019], [4.692, 8.739, 5.396], [6.779, 5.793, 9.173], [2.369, 4.428, 6.01], [0.672, 1.298, 12.182], [0.579, 6.617, 7.454], [9.689, 6.981, 12.302], [6.528, 5.021, 11.845], [9.398, 4.539, 7.231], [5.057, 4.369, 8.081], [8.849, 8.543, 6.076], [2.846, 0.21, 5.504], [0.622, 9.108, 11.959], [0.757, 1.27, 8.768], [10.086, 7.746, 5.355], [2.122, 8.178, 5.875], [6.242, 10.001, 11.489], [9.551, 7.537, 16.217], [7.41, 8.107, 5.443], [7.438, 3.297, 8.457], [3.885, 2.122, 10.323], [5.612, 6.641, 6.69], [5.003, 7.857, 9.468], [1.425, 6.528, 11.179], [5.364, 5.053, 6.65], [0.636, 4.076, 12.046], [10.503, 8.82, 16.342], [6.166, 9.104, 7.514], [8.04, 3.655, 6.98], [10.413, 2.753, 14.167], [0.183, 4.961, 9.569], [8.704, 8.576, 9.203], [9.86, 1.13, 7.963], [10.535, 0.038, 11.408], [2.707, 4.228, 10.468], [1.466, 2.41, 9.742], [2.357, 2.89, 5.457], [8.162, 10.099, 9.391], [6.252, 7.05, 10.066], [6.804, 4.389, 6.169], [0.892, 2.718, 12.872], [1.598, 4.3, 7.466], [4.457, 0.997, 12.412], [5.981, 8.136, 6.207], [6.667, 1.597, 10.563], [1.528, 5.65, 5.256], [5.147, 0.904, 10.856], [9.491, 1.085, 6.376], [6.298, 4.239, 9.14], [8.904, 10.156, 5.924], [3.611, 9.394, 7.702], [0.962, 7.053, 5.937], [2.453, 2.636, 13.365], [10.094, 8.054, 9.874], [7.627, 7.843, 10.159], [0.526, 0.098, 9.868], [6.03, 3.98, 10.737], [7.526, 0.193, 10.804], [3.401, 1.326, 13.523], [8.875, 8.168, 7.65], [4.966, 9.235, 8.593], [0.256, 5.11, 7.969], [5.211, 2.879, 16.992], [1.276, 4.933, 10.786], [3.306, 9.262, 6.103], [0.249, 7.661, 11.292], [4.83, 10.514, 9.516], [8.444, 2.309, 6.156], [2.85, 6.71, 23.457], [3.026, 2.774, 19.324], [2.846, 1.461, 23.46], [2.909, 0.275, 19.91], [6.348, 9.151, 23.516], [9.726, 0.28, 19.673], [4.595, 1.501, 21.506], [4.62, 8.163, 17.765], [9.848, 5.339, 21.985], [4.598, 2.754, 23.09], [1.099, 8.003, 23.087], [9.832, 4.671, 17.844], [8.097, 8.004, 23.087], [9.607, 10.151, 16.664], [1.094, 7.113, 19.357], [8.332, 3.418, 18.492], [8.097, 1.503, 21.505], [1.098, 2.753, 23.088], [1.328, 1.522, 19.267], [2.848, 9.151, 23.519], [1.69, 0.619, 17.674], [1.1, 4.225, 21.699], [1.094, 1.502, 21.504], [2.848, 3.902, 23.517], [9.847, 6.708, 23.458], [8.095, 6.753, 21.503], [6.443, 5.554, 19.792], [2.933, 9.47, 17.79], [6.346, 6.71, 23.457], [9.848, 3.899, 23.511], [2.815, 8.091, 19.462], [2.85, 10.589, 21.99], [7.692, 6.923, 15.733], [6.348, 1.461, 23.46], [6.348, 5.34, 21.986], [7.969, 5.95, 17.726], [0.971, 8.511, 17.678], [8.061, 7.068, 19.482], [4.583, 1.481, 19.379], [8.098, 9.476, 21.7], [6.348, 10.59, 21.99], [9.848, 9.148, 23.511], [6.348, 3.901, 23.514], [7.831, 1.675, 19.338], [4.596, 6.751, 21.5], [4.659, 0.237, 17.85], [6.271, 8.04, 19.552], [0.658, 3.307, 18.58], [6.944, 8.631, 16.317], [4.598, 4.224, 21.7], [4.598, 8.002, 23.087], [2.791, 3.243, 16.505], [4.508, 5.265, 18.031], [8.098, 2.754, 23.088], [6.276, 9.419, 17.933], [6.412, 4.364, 18.029], [4.598, 9.474, 21.701], [2.73, 5.6, 19.874], [2.57, 4.389, 18.208], [4.549, 6.907, 19.316], [9.85, 10.589, 21.988], [1.102, 9.476, 21.701], [2.848, 5.339, 21.987], [8.097, 4.226, 21.698], [6.357, 0.317, 19.848], [9.791, 5.744, 19.766], [6.124, 2.822, 19.386], [9.755, 4.029, 16.035], [8.282, 9.032, 18.687], [9.848, 1.457, 23.46], [1.097, 6.75, 21.503], [0.873, 9.179, 15.034], [4.384, 4.361, 15.108], [8.795, 0.727, 16.608], [8.931, 0.215, 11.678], [7.704, 0.768, 17.537], [4.158, 2.997, 15.884], [9.746, 2.855, 15.31], [9.387, 9.434, 19.346], [2.499, 0.07, 13.976], [9.997, 8.351, 19.931], [8.135, 5.191, 11.956], [6.042, 4.5, 13.372], [6.742, 4.756, 15.872], [5.588, 6.599, 14.841], [8.698, 6.198, 12.713], [2.763, 2.843, 10.135], [9.002, 1.812, 15.844], [5.721, 5.123, 14.73], [3.056, 9.284, 15.877], [1.127, 5.764, 17.8], [2.16, 9.677, 14.934], [8.2, 6.415, 13.972], [4.268, 1.816, 14.94]]}, "run_times": ["melt and quench of 2 cells with the learned potential PET-MAD, 64 runs (166 atoms): 1,981 to 5,864 s each on 4 vCPUs (AMD EPYC, Intel Xeon).", "r²SCAN relaxation, 127 runs (166 atoms): 99 to 917 s each on 16 vCPUs (AMD EPYC, Intel Xeon).", "HSE06 single point, 4 runs (166 atoms): 399 to 1,049 s each on 16 vCPUs (AMD EPYC, Intel Xeon)."]}